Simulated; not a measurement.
{"material": "amorphous SiSnO₄ on 4H-SiC", "family": "amorphous insulators on GaN and silicon carbide", "design": {"channel": "4H-SiC", "host": "Si", "guest": "Sn", "share": 0.5, "nitrogen": 0}, "what": "one cell of amorphous SiSnO₄", "formula": "Sn19O76Si19", "method": "Quenched from the melt with the learned potential PET-MAD, which also gave the vibrations, and relaxed with its cell in r²SCAN (our DFT code). The gap with vibrations is from one snapshot, so its difference from the gap at rest is noisy. A gap is at Γ. It passes over one filled level for every 20 anions, and up to as many empty ones that are spread over fewer than ten atoms. The optical permittivity is from r²SCAN in VASP.", "check_against_measurements": {"summary": "Barriers for holes were compared with 18 photoemission values from three groups, mostly of simple oxides on GaN. A change of insulator within one group's values was 0.63 eV off, against 1.03 eV for predicting no change, but among the metal oxides alone it was hardly better than predicting no change. Barriers for electrons failed the same check (1.6 eV off, no better than no change), and oxynitrides, the interface's own dipole and the other properties are unchecked.", "properties": {"barrier for holes": {"bar": "missed, with an error in a change of 0.63 eV, where 0.5 was allowed and predicting no change gives 1.03", "least_change_taken_as_resolved": "0.65 eV"}}, "failed": {"barrier for electrons": "an error in a change of 1.63 eV, against a bar of 0.50 and 1.60 for predicting no change"}}, "known_limit": "Against 12 measured cases on GaN and SiC, ten of this method's conduction edges were within about 0.8 eV, as often high as low. MgO's was about 3 eV too low, and that of an oxide of Al and Ti 1.5 eV too high. So a change in the barrier for electrons between insulators was no better than predicting none.", "caveats": ["By our own rule, a cell is partly crystallised if its cations' strongest Bragg peak is over half a perfect crystal's. Glassy ones have 0.15 to 0.4 of it, and some lie between.", "The hybrid's gaps of these glasses can miss those of real films by about 2 eV either way. Silica's is 9.9 eV against a measured 8.9 (Afanas'ev and Stesmans, 2000), and MgO's barriers on GaN are 2.3 eV for holes and 0.1 for electrons, against a measured 1.2 and 2.8 (Supardan and colleagues, 2019)."], "quench_ps": 13.8, "partly_crystallised": false, "density_g_cm3": 3.608, "optical_permittivity_zz": 2.623, "gap_ev": {"r2scan": 2.569, "hse06": 3.656, "dielectric_dependent_pbe0": 5.678, "dielectric_dependent_pbe0_with_vibrations": 5.486}, "cations": {"Si": {"anions_around": 4.0, "median_bond_angstrom": 1.624}, "Sn": {"anions_around": 4.947, "median_bond_angstrom": 1.986}}, "largest_force_left_ev_angstrom": 0.391, "structure_from_learned_potential": {"lattice_angstrom": [[12.389, 0.0, 0.0], [0.0, 12.389, 0.0], [0.0, 0.0, 12.389]], "sites_fractional": [["O", 0.5314, 0.934, 0.8272], ["O", 0.5668, 0.7809, 0.2015], ["O", 0.8914, 0.9727, 0.591], ["O", 0.3663, 0.1109, 0.5656], ["Sn", 0.2282, 0.5561, 0.2033], ["Sn", 0.0833, 0.2631, 0.0098], ["Si", 0.8967, 0.9543, 0.7198], ["Sn", 0.9615, 0.6547, 0.2591], ["O", 0.2692, 0.9195, 0.5377], ["O", 0.7894, 0.8931, 0.7611], ["O", 0.7266, 0.1972, 0.3794], ["Sn", 0.7146, 0.7756, 0.1332], ["O", 0.3022, 0.5584, 0.5562], ["O", 0.7253, 0.1483, 0.8518], ["O", 0.7441, 0.9287, 0.1647], ["Sn", 0.7571, 0.7783, 0.8643], ["Si", 0.4611, 0.5277, 0.8718], ["O", 0.4472, 0.382, 0.4037], ["O", 0.9435, 0.3718, 0.5347], ["Si", 0.2941, 0.9668, 0.2855], ["O", 0.5247, 0.5813, 0.2775], ["Si", 0.1681, 0.8838, 0.4638], ["O", 0.6232, 0.7488, 0.7504], ["Si", 0.5372, 0.9001, 0.9539], ["O", 0.2411, 0.7776, 0.0164], ["O", 0.4318, 0.8368, 0.9993], ["Si", 0.3773, 0.991, 0.5138], ["O", 0.7557, 0.5684, 0.6383], ["O", 0.9389, 0.4969, 0.257], ["O", 0.0584, 0.361, 0.8872], ["O", 0.4788, 0.9352, 0.5757], ["O", 0.3735, 0.623, 0.8607], ["O", 0.9121, 0.2259, 0.9188], ["Si", 0.9232, 0.2543, 0.5933], ["O", 0.5396, 0.5126, 0.7696], ["O", 0.6429, 0.3487, 0.4969], ["O", 0.0933, 0.108, 0.0167], ["O", 0.8977, 0.0523, 0.3898], ["O", 0.8505, 0.0247, 0.9758], ["Sn", 0.4147, 0.633, 0.4782], ["Sn", 0.2702, 0.7418, 0.8633], ["Sn", 0.8517, 0.1672, 0.2854], ["O", 0.9933, 0.7151, 0.6238], ["O", 0.6337, 0.8117, 0.9729], ["O", 0.8354, 0.7963, 0.0041], ["O", 0.3815, 0.9979, 0.3791], ["O", 0.7417, 0.609, 0.8719], ["O", 0.5825, 0.2465, 0.0322], ["Sn", 0.5834, 0.1388, 0.9175], ["O", 0.0685, 0.9633, 0.483], ["Sn", 0.306, 0.4072, 0.0133], ["Si", 0.9432, 0.3263, 0.8355], ["O", 0.4378, 0.7452, 0.3708], ["O", 0.9079, 0.0707, 0.7769], ["O", 0.488, 0.7078, 0.6034], ["O", 0.2256, 0.0711, 0.2411], ["O", 0.3373, 0.9053, 0.1773], ["Sn", 0.6883, 0.53, 0.0019], ["Si", 0.0349, 0.4497, 0.5851], ["O", 0.1188, 0.6631, 0.2367], ["Sn", 0.4882, 0.8407, 0.7038], ["Sn", 0.4825, 0.1823, 0.6446], ["O", 0.9952, 0.156, 0.5475], ["Si", 0.6759, 0.2955, 0.1115], ["O", 0.2044, 0.887, 0.3381], ["O", 0.7973, 0.2285, 0.5824], ["O", 0.1296, 0.7124, 0.7979], ["Sn", 0.8575, 0.5515, 0.7587], ["O", 0.9994, 0.5041, 0.6962], ["O", 0.9599, 0.287, 0.3104], ["O", 0.9419, 0.0763, 0.1822], ["Sn", 0.0965, 0.0366, 0.1564], ["Si", 0.0179, 0.7532, 0.7473], ["O", 0.7643, 0.2125, 0.1563], ["O", 0.9475, 0.7019, 0.4118], ["Si", 0.6954, 0.2264, 0.5002], ["O", 0.0035, 0.8823, 0.7523], ["O", 0.0458, 0.3593, 0.1293], ["O", 0.7388, 0.3887, 0.0418], ["O", 0.3094, 0.554, 0.3458], ["Si", 0.4807, 0.7023, 0.2527], ["Si", 0.9607, 0.0371, 0.4999], ["Sn", 0.6057, 0.6091, 0.6653], ["Si", 0.0142, 0.3892, 0.2522], ["Si", 0.0341, 0.6882, 0.5047], ["Si", 0.5226, 0.3938, 0.5121], ["O", 0.6071, 0.1471, 0.5553], ["O", 0.537, 0.5266, 0.5272], ["O", 0.8496, 0.4172, 0.8413], ["O", 0.4828, 0.1719, 0.8005], ["Si", 0.3442, 0.8069, 0.0918], ["O", 0.2426, 0.2685, 0.0171], ["O", 0.3964, 0.4139, 0.8877], ["Sn", 0.4863, 0.4307, 0.2583], ["O", 0.7183, 0.617, 0.1259], ["O", 0.2142, 0.5324, 0.0473], ["O", 0.5517, 0.0158, 0.0118], ["O", 0.3562, 0.4321, 0.168], ["O", 0.1436, 0.7571, 0.4875], ["Si", 0.8469, 0.1129, 0.8851], ["O", 0.1495, 0.3864, 0.5665], ["O", 0.958, 0.2775, 0.7166], ["O", 0.0664, 0.5558, 0.5013], ["O", 0.6103, 0.3538, 0.2107], ["Sn", 0.2123, 0.4766, 0.4514], ["O", 0.8668, 0.7655, 0.2081], ["O", 0.5312, 0.5431, 0.9829], ["Sn", 0.8871, 0.9296, 0.0977], ["O", 0.9128, 0.697, 0.808], ["O", 0.4607, 0.3363, 0.6102], ["O", 0.138, 0.4313, 0.3048], ["O", 0.3378, 0.8309, 0.7552], ["O", 0.0429, 0.8947, 0.1157], ["O", 0.3732, 0.6976, 0.1671]]}, "structure_after_r2scan": {"lattice_angstrom": [[12.123, 0.407, -0.179], [0.407, 12.576, -0.246], [-0.179, -0.246, 12.112]], "sites_fractional": [["O", 0.5219, 0.9303, 0.8199], ["O", 0.5918, 0.7608, 0.2227], ["O", 0.8826, 0.9838, 0.5909], ["O", 0.3653, 0.102, 0.5694], ["Sn", 0.1885, 0.5177, 0.1831], ["Sn", 0.1242, 0.2653, 0.004], ["Si", 0.8853, 0.9617, 0.7218], ["Sn", 0.926, 0.6394, 0.2392], ["O", 0.2839, 0.9016, 0.5395], ["O", 0.781, 0.9003, 0.7607], ["O", 0.7145, 0.1509, 0.3791], ["Sn", 0.7207, 0.7871, 0.1344], ["O", 0.3119, 0.5851, 0.5386], ["O", 0.6972, 0.1545, 0.8614], ["O", 0.7323, 0.9427, 0.159], ["Sn", 0.7634, 0.7839, 0.8624], ["Si", 0.4936, 0.5276, 0.883], ["O", 0.4035, 0.395, 0.4127], ["O", 0.9704, 0.3731, 0.548], ["Si", 0.282, 0.9652, 0.2882], ["O", 0.5085, 0.5891, 0.3099], ["Si", 0.1672, 0.8826, 0.4728], ["O", 0.644, 0.7401, 0.7437], ["Si", 0.5289, 0.9067, 0.9502], ["O", 0.2419, 0.7686, 0.0024], ["O", 0.4256, 0.8449, 0.9922], ["Si", 0.3813, 0.9817, 0.5142], ["O", 0.7779, 0.5416, 0.6458], ["O", 0.9232, 0.4809, 0.2451], ["O", 0.0548, 0.3253, 0.8729], ["O", 0.4938, 0.9306, 0.5718], ["O", 0.3637, 0.5811, 0.8887], ["O", 0.8824, 0.2313, 0.9321], ["Si", 0.9132, 0.2737, 0.6008], ["O", 0.5462, 0.5258, 0.7641], ["O", 0.6012, 0.3169, 0.4613], ["O", 0.1152, 0.1153, 0.0142], ["O", 0.9297, 0.069, 0.3981], ["O", 0.8374, 0.0285, 0.9776], ["Sn", 0.4304, 0.6429, 0.4647], ["Sn", 0.2826, 0.7204, 0.8519], ["Sn", 0.8496, 0.1685, 0.2951], ["O", 0.9801, 0.7214, 0.6139], ["O", 0.6339, 0.82, 0.9734], ["O", 0.8425, 0.7997, 0.0065], ["O", 0.3779, 0.9918, 0.3791], ["O", 0.7606, 0.6187, 0.8764], ["O", 0.5573, 0.2481, 0.0649], ["Sn", 0.5585, 0.1517, 0.9357], ["O", 0.0814, 0.9723, 0.5229], ["Sn", 0.3245, 0.4199, 0.9776], ["Si", 0.9232, 0.3225, 0.8575], ["O", 0.4205, 0.7637, 0.3642], ["O", 0.8886, 0.0785, 0.7818], ["O", 0.5347, 0.7092, 0.5709], ["O", 0.2164, 0.0743, 0.2464], ["O", 0.3194, 0.8999, 0.175], ["Sn", 0.73, 0.5283, 0.0026], ["Si", 0.0616, 0.4538, 0.5914], ["O", 0.0801, 0.6371, 0.1919], ["Sn", 0.5083, 0.8309, 0.6919], ["Sn", 0.4788, 0.1781, 0.6515], ["O", 0.9882, 0.1635, 0.5868], ["Si", 0.6574, 0.3093, 0.1279], ["O", 0.1892, 0.8989, 0.3436], ["O", 0.7934, 0.263, 0.5451], ["O", 0.1415, 0.7163, 0.7723], ["Sn", 0.882, 0.5514, 0.7736], ["O", 0.0273, 0.504, 0.711], ["O", 0.9607, 0.2805, 0.312], ["O", 0.9335, 0.0787, 0.1812], ["Sn", 0.091, 0.0426, 0.148], ["Si", 0.0184, 0.7594, 0.7382], ["O", 0.7565, 0.2339, 0.1751], ["O", 0.9373, 0.6757, 0.4009], ["Si", 0.6833, 0.2134, 0.4915], ["O", 0.9976, 0.8869, 0.7541], ["O", 0.062, 0.3477, 0.1317], ["O", 0.7095, 0.3843, 0.0393], ["O", 0.2931, 0.55, 0.3135], ["Si", 0.4821, 0.711, 0.2551], ["Si", 0.9681, 0.0488, 0.5217], ["Sn", 0.6257, 0.5971, 0.6566], ["Si", 0.0091, 0.3778, 0.2536], ["Si", 0.0286, 0.6848, 0.4954], ["Si", 0.5007, 0.3857, 0.5157], ["O", 0.6212, 0.1474, 0.5812], ["O", 0.5375, 0.5089, 0.5328], ["O", 0.8679, 0.4427, 0.8929], ["O", 0.458, 0.1736, 0.8082], ["Si", 0.3427, 0.8057, 0.0826], ["O", 0.2789, 0.2752, 0.9712], ["O", 0.467, 0.4052, 0.9095], ["Sn", 0.4547, 0.446, 0.266], ["O", 0.7758, 0.6226, 0.1269], ["O", 0.1871, 0.5001, 0.0185], ["O", 0.5315, 0.0222, 0.0114], ["O", 0.3464, 0.4257, 0.1464], ["O", 0.1296, 0.7613, 0.478], ["Si", 0.8252, 0.1202, 0.8933], ["O", 0.1836, 0.396, 0.5677], ["O", 0.892, 0.31, 0.7286], ["O", 0.0795, 0.5577, 0.5082], ["O", 0.5969, 0.3837, 0.2269], ["Sn", 0.2334, 0.4788, 0.4449], ["O", 0.867, 0.7862, 0.2221], ["O", 0.57, 0.575, 0.982], ["Sn", 0.8823, 0.9348, 0.1005], ["O", 0.9244, 0.7033, 0.8082], ["O", 0.451, 0.3309, 0.6181], ["O", 0.1305, 0.4224, 0.3103], ["O", 0.3766, 0.7634, 0.74], ["O", 0.0451, 0.9039, 0.0993], ["O", 0.3961, 0.7027, 0.1493]]}, "run_times": ["r²SCAN and HSE06 on the channel's crystal in our DFT code (8 atoms): 8 s on 16 vCPUs (Intel Xeon).", "melt, quench and vibrations of the glass with PET-MAD, 6 runs (114 atoms): 2,376 to 2,597 s each on 4 vCPUs (AMD EPYC).", "r²SCAN relaxation of the glass in our DFT code, 6 runs (114 atoms): 171 to 1,532 s each on 16 vCPUs (AMD EPYC, Intel Xeon).", "levels of the glass in our DFT code, once with HSE06 and twice with dielectric-dependent PBE0, 6 runs (114 atoms): 334 to 746 s each on 16 vCPUs (AMD EPYC, Intel Xeon).", "melt and quench of the insulator on the channel with PET-MAD, 10 runs (288 atoms): 1,012 to 2,187 s each on 16 vCPUs (AMD EPYC, Intel Xeon).", "r²SCAN relaxation of the stack in our DFT code, 10 runs (384 atoms): 265 to 891 s each on 16 vCPUs (AMD EPYC, Intel Xeon)."]}